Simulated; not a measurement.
{"subject": "A step of wet etching: the Si–O bond of Si(OH)₂–O in the ring Si(OH)₂O(Si(OH)₂O)₂, attacked in water by HF, with 3 further water molecules", "context": "The cluster is a free molecule that stands for one site of strained SiO₂, with no lattice to hold it. The etchant is met in dilute HF. Clusters and etchants are crossed systematically, so this needn't be a workable etch, and one step's rate isn't a film's etch rate.", "cluster_smiles": "O[Si]1(O)O[Si](O)(O)[O:2][Si:1](O)(O)O1", "etchant_smiles": "[FH:3]", "numbered_atoms": "1 is the centre, 2 leaves it, and 3 or an atom like it attacks. Protons on N, O, S and halogens are free to move, so the names are of the starting forms.", "total_charge": 0, "method": {"search": "A learned potential (OrbMol-v2), with a correction for the solvent that we fitted to DFT, searched at random for the complexes, intermediates and saddles, with protons passing directly or by way of the other molecules. It kept only paths on which the named etchant breaks the named bond, though a water may bind the centre too, and which leave the cluster's other bonds whole. So an attack by another of the molecules, on another bond or on a capping group may be faster. Most of that search ran on a quicker network that we taught to copy the potential, which then refined the lowest. All structures are closed shells, so no path by way of radicals, or of the solid's own electrons and holes, was searched.", "structures_and_vibrations": "B3LYP-D4 in PySCF, in a C-PCM continuum of water with SMD's radii (but at least 2 Å for metals), then converged the lowest candidates, followed each saddle downhill to both its ends by relaxations in short steps, and gave the vibrations, by differences of its forces. Its basis is def2-SVP on H to F, and def2-TZVP on heavier atoms without the main groups' f functions, with diffuse functions on N, chalcogens and halogens. Every structure, vibration and energy here is from DFT or beyond. ", "energies": "Final energies are single points by PySCF, in the def2-TZVPD basis with density fitting, in SMD's continuum of water at 25 °C, with SMD18's radii for Br and I and at least 2 Å for each metal. Elements past Kr have def2's scalar-relativistic core potentials, and there is no other relativity, no spin–orbit coupling and no counterpoise correction. The second continuum is C-PCM, with 1.2 times the van der Waals radii (1.32 Å for H, and at least 2.4 Å for metals) and no surface tensions. The values in a vacuum are on the same structures. There most ions with two or more negative charges don't bind their last electrons, which only the basis holds in. CCSD(T) is a composite estimate of its basis limit in a vacuum, with ωB97M-V's solvation energy added: Hartree–Fock in quadruple zeta, MP2's correlation extrapolated from triple and quadruple zeta (both by PySCF), and Psi4's DLPNO-CCSD(T) less its local MP2 in triple zeta, with its normal cut-offs, but for a tight one on pairs and looser ones on triples. The bases are jun-cc-pV(n+d)Z for H, B to F and Al to Cl, cc-pwCVnZ for the d block, and aug-cc-pwCVnZ less its highest diffuse shell for the heavier p block, with core potentials from Cu on. The d block's outer cores and the heavier p block's d shells are correlated, and other cores are frozen. On 14 small reactions of ours, the local approximation was 0.014 eV (0.6% of their mean size) from canonical CCSD(T) on average, and at most 0.04 eV (3%), and bound every complex a little too weakly.", "charges_and_bond_orders": "Charges, Wiberg's bond orders (both in intrinsic atomic orbitals) and frontier levels are ωB97M-V's in SMD. Atoms are numbered by their lines in that point's own structure, and angles are in degrees.", "free_energies": "A free energy adds to each method's energy the zero-point and thermal terms of a rigid rotor and harmonic oscillator, with Grimme's free-rotor entropy for soft modes, at 1 mol/L. Each state is the lowest arrangement that was found for it, with no symmetry number or entropy of conformers, so values are for one bond. Changes of conformer and of hydrogen bonds, the moves of protons away from an intermediate's centre or within the reactants' and products' complexes, and a metal's uptake of water are all taken to be fast.", "barriers_and_rates": "The barrier is the largest rise in free energy along the path, from the separate reactants, their complex, or any intermediate that is reached before that rise's top. B3LYP-D4, with estimated thermal terms, judges which minima off the path are so reached. But where such a minimum seemed deep enough to raise the barrier, and its way in lay within about 30 kJ/mol of that top, ωB97M-V at 25 °C settles it for all methods. Every method's barrier is along the path that is lowest by ωB97M-V, which needn't be its own lowest. Rates are Eyring's, with no tunnelling or recrossing. The continuum is that of pure water at 25 °C at every temperature, which is a rough stand-in for a hot or concentrated bath, and its own entropy is counted in the energy. Bringing molecules together costs a gas's entropy here, so a barrier from the separate reactants probably grows too fast with temperature, by roughly 15 kJ/mol in 100 K, and these rates give no reliable activation energy."}, "known_errors": "These calculations missed their check against measurements, in every method. On 31 measured rates of molecules in water, ωB97M-V's barriers are 13 kJ/mol (17%) off on average, which is over a hundredfold in rate. It orders 49 of 53 clearly different pairs of molecules' rates rightly, but its differences are about as far off as the measured ones are large. Against 19 etch rates of Si, Ge and their compounds, each taken as one site's barrier, it's 27 kJ/mol (30%) off, and orders only 16 of 21 clear pairs rightly, so it doesn't predict selectivities. Its 22 activation energies are 30 kJ/mol (51%) too low on average. No molecule tested an oxidation, fluoride's attack on Si, or any bond of Si or Ge but Si–O, and nothing tested HfO₂, ZrO₂, a low-k film or any III–V compound but AlN. For Si–O bonds, ωB97M-V's barriers are 13 kJ/mol (19%) too high on average for four methylsiloxanes with H₃O⁺ and OH⁻, but 30 (30%) too low against six etch rates of silica. In our own tests, three new searches in place of the one, with an earlier and less thorough way of following them up, moved 102 barriers by 4 kJ/mol (6%) on average, 13 of them by over 10, and by at most 26. Converging and vibrating the structures again in a triple-zeta basis on every atom moved 21 smaller cases' barriers by 1.2 kJ/mol (1.4%) on average, and by at most 4. The forces leave out the grid's response. Adding it, on a finer grid, moved 34 structures' free energies by 0.3 kJ/mol on average (0.4% of a typical barrier), and by at most 3.", "separate_reactants": {"about": "The zero of every level is the cluster alone at 1 mol/L, and the etchant together with its waters at 1 mol/L, each in the continuum.", "cluster": {"centre": "Si9", "centre's_charge": 1.97, "centre's_neighbours": [{"atoms": "Si9–O8", "group": "O(Si), which leaves", "length_ang": 1.641, "bond_order": 0.7, "charge": -1.02, "hydrogen_bonds_accepted": 0}, {"atoms": "Si9–O10", "group": "OH", "length_ang": 1.623, "bond_order": 0.78, "charge": -0.9, "hydrogen_bonds_accepted": 0, "angle_from_the_leaving_atom": 112}, {"atoms": "Si9–O11", "group": "OH", "length_ang": 1.623, "bond_order": 0.77, "charge": -0.9, "hydrogen_bonds_accepted": 0, "angle_from_the_leaving_atom": 112}, {"atoms": "Si9–O12", "group": "O(Si)", "length_ang": 1.641, "bond_order": 0.7, "charge": -1.03, "hydrogen_bonds_accepted": 0, "angle_from_the_leaving_atom": 105}], "highest_filled_eV": -11.566, "lowest_empty_eV": 0.391}, "etchant_with_its_waters": {"molecules": "HF + 3 H₂O", "highest_filled_eV": -11.694}}, "mechanism": "associative: the centre takes a new group, and the bond breaks afterwards", "lowest_path_found": [{"point": "the reactants' complex", "molecules": "Si₃H₆O₉ + HF + 3 H₂O", "free_energy_at_25_C_kJ_per_mol": {"ωB97M-V": 10.2, "PBE0-D3(BJ)": 3.1, "r²SCAN-D4": 2.5, "LC-ωPBE-D3(BJ)": 10.8, "ωB97M-V in C-PCM": 9.5}, "energy_without_thermal_terms_by_ωB97M-V_kJ_per_mol": -56.9, "centre": "Si9", "centre's_charge": 1.96, "centre's_neighbours": [{"atoms": "Si9–O8", "group": "O(Si), which leaves", "length_ang": 1.639, "bond_order": 0.7, "charge": -1.03, "hydrogen_bonds_accepted": 0}, {"atoms": "Si9–O10", "group": "OH", "length_ang": 1.626, "bond_order": 0.76, "charge": -0.9, "hydrogen_bonds_accepted": 1, "angle_from_the_leaving_atom": 112}, {"atoms": "Si9–O11", "group": "OH", "length_ang": 1.624, "bond_order": 0.78, "charge": -0.9, "hydrogen_bonds_accepted": 0, "angle_from_the_leaving_atom": 111}, {"atoms": "Si9–O12", "group": "O(Si)", "length_ang": 1.637, "bond_order": 0.71, "charge": -1.02, "hydrogen_bonds_accepted": 0, "angle_from_the_leaving_atom": 106}]}, {"point": "saddle 1", "what": "Between the two ends of its descents, Si9–F13 forms and H23 moves from F13 to O16.", "unstable_mode_per_cm": "169i", "that_mode_mostly_changes": ["Si9–F13", "F13–H23"], "free_energy_at_25_C_kJ_per_mol": {"ωB97M-V": 45.8, "PBE0-D3(BJ)": 46.5, "r²SCAN-D4": 37.9, "LC-ωPBE-D3(BJ)": 50.1, "ωB97M-V in C-PCM": 55.6}, "energy_without_thermal_terms_by_ωB97M-V_kJ_per_mol": -32.9, "centre": "Si9", "centre's_charge": 1.91, "centre's_neighbours": [{"atoms": "Si9–O8", "group": "O(Si), which leaves", "length_ang": 1.651, "bond_order": 0.68, "charge": -1.02, "hydrogen_bonds_accepted": 0}, {"atoms": "Si9–O10", "group": "OH", "length_ang": 1.664, "bond_order": 0.7, "charge": -0.87, "hydrogen_bonds_accepted": 1, "angle_from_the_leaving_atom": 117}, {"atoms": "Si9–O11", "group": "OH", "length_ang": 1.642, "bond_order": 0.76, "charge": -0.91, "hydrogen_bonds_accepted": 0, "angle_from_the_leaving_atom": 118}, {"atoms": "Si9–O12", "group": "O(Si)", "length_ang": 1.684, "bond_order": 0.62, "charge": -1.03, "hydrogen_bonds_accepted": 0, "angle_from_the_leaving_atom": 100}, {"atoms": "Si9–F13", "group": "F", "length_ang": 2.123, "bond_order": 0.24, "charge": -0.61, "hydrogen_bonds_accepted": 1, "angle_from_the_leaving_atom": 82}], "other_changing_bonds": [{"atoms": "F13–H23", "length_ang": 1.296, "bond_order": 0.28}, {"atoms": "O16–H23", "length_ang": 1.092, "bond_order": 0.54}]}, {"point": "intermediate 1", "what": "an adduct", "molecules": "Si₃H₆O₉F⁻ + H₃O⁺ + 2 H₂O", "free_energy_at_25_C_kJ_per_mol": {"ωB97M-V": 36.3, "PBE0-D3(BJ)": 35.5, "r²SCAN-D4": 28.4, "LC-ωPBE-D3(BJ)": 38.4, "ωB97M-V in C-PCM": 44.8}, "energy_without_thermal_terms_by_ωB97M-V_kJ_per_mol": -44.1, "centre": "Si9", "centre's_charge": 1.93, "centre's_neighbours": [{"atoms": "Si9–O8", "group": "O(Si), which leaves", "length_ang": 1.732, "bond_order": 0.56, "charge": -1.05, "hydrogen_bonds_accepted": 0}, {"atoms": "Si9–O10", "group": "OH", "length_ang": 1.684, "bond_order": 0.68, "charge": -0.87, "hydrogen_bonds_accepted": 1, "angle_from_the_leaving_atom": 90}, {"atoms": "Si9–O11", "group": "OH", "length_ang": 1.71, "bond_order": 0.62, "charge": -0.82, "hydrogen_bonds_accepted": 1, "angle_from_the_leaving_atom": 88}, {"atoms": "Si9–O12", "group": "O(Si)", "length_ang": 1.679, "bond_order": 0.64, "charge": -1.02, "hydrogen_bonds_accepted": 0, "angle_from_the_leaving_atom": 96}, {"atoms": "Si9–F13", "group": "F", "length_ang": 1.73, "bond_order": 0.49, "charge": -0.66, "hydrogen_bonds_accepted": 0, "angle_from_the_leaving_atom": 175}]}, {"point": "saddle 2", "what": "Between the two ends of its descents, Si9–O8 breaks and H23 moves from O14 to O8.", "unstable_mode_per_cm": "481i", "that_mode_mostly_changes": ["O8–H23", "O14–H23"], "free_energy_at_25_C_kJ_per_mol": {"ωB97M-V": 40.8, "PBE0-D3(BJ)": 40.8, "r²SCAN-D4": 31.3, "LC-ωPBE-D3(BJ)": 44.3, "ωB97M-V in C-PCM": 46.6}, "energy_without_thermal_terms_by_ωB97M-V_kJ_per_mol": -34.6, "centre": "Si9", "centre's_charge": 1.92, "centre's_neighbours": [{"atoms": "Si9–O8", "group": "O(Si), which leaves", "length_ang": 1.872, "bond_order": 0.41, "charge": -0.94, "hydrogen_bonds_accepted": 1}, {"atoms": "Si9–O10", "group": "OH", "length_ang": 1.665, "bond_order": 0.73, "charge": -0.91, "hydrogen_bonds_accepted": 0, "angle_from_the_leaving_atom": 87}, {"atoms": "Si9–O11", "group": "OH", "length_ang": 1.68, "bond_order": 0.68, "charge": -0.88, "hydrogen_bonds_accepted": 1, "angle_from_the_leaving_atom": 85}, {"atoms": "Si9–O12", "group": "O(Si)", "length_ang": 1.66, "bond_order": 0.67, "charge": -1.03, "hydrogen_bonds_accepted": 0, "angle_from_the_leaving_atom": 92}, {"atoms": "Si9–F13", "group": "F", "length_ang": 1.707, "bond_order": 0.51, "charge": -0.65, "hydrogen_bonds_accepted": 0, "angle_from_the_leaving_atom": 175}], "other_changing_bonds": [{"atoms": "O8–H23", "length_ang": 1.258, "bond_order": 0.36}, {"atoms": "O14–H23", "length_ang": 1.169, "bond_order": 0.46}]}, {"point": "the products' complex", "molecules": "Si₃H₇O₉F + 3 H₂O", "free_energy_at_25_C_kJ_per_mol": {"ωB97M-V": -0.9, "PBE0-D3(BJ)": -5.5, "r²SCAN-D4": -8.9, "LC-ωPBE-D3(BJ)": 4.7, "ωB97M-V in C-PCM": -3.6}, "energy_without_thermal_terms_by_ωB97M-V_kJ_per_mol": -72.1, "centre": "Si9", "centre's_charge": 2.02, "centre's_neighbours": [{"atoms": "Si9–O8", "group": "OH(Si), which leaves", "length_ang": 3.577, "bond_order": 0, "charge": -0.91, "hydrogen_bonds_accepted": 1}, {"atoms": "Si9–O10", "group": "OH", "length_ang": 1.613, "bond_order": 0.81, "charge": -0.93, "hydrogen_bonds_accepted": 0}, {"atoms": "Si9–O11", "group": "OH", "length_ang": 1.635, "bond_order": 0.73, "charge": -0.89, "hydrogen_bonds_accepted": 1}, {"atoms": "Si9–O12", "group": "O(Si)", "length_ang": 1.608, "bond_order": 0.74, "charge": -1.02, "hydrogen_bonds_accepted": 0}, {"atoms": "Si9–F13", "group": "F", "length_ang": 1.604, "bond_order": 0.63, "charge": -0.58, "hydrogen_bonds_accepted": 0}]}], "barrier": {"at_25_C_kJ_per_mol": {"ωB97M-V": 45.8, "PBE0-D3(BJ)": 46.5, "r²SCAN-D4": 37.9, "LC-ωPBE-D3(BJ)": 50.1, "ωB97M-V in C-PCM": 55.6}, "range_over_the_methods_kJ_per_mol": 17.7, "that_range_as_percent_of_ωB97M-V's_barrier": 39, "by_ωB97M-V_it_runs": "from the separate reactants to saddle 1", "its_parts_by_ωB97M-V_kJ_per_mol": {"energy_in_a_vacuum": -0.7, "the_continuum": -32.3, "zero_point_energy": 17.0, "thermal_enthalpy": -7.0, "minus_T_times_entropy": 68.7}, "the_same_rise_by_the_structures'_B3LYP-D4_kJ_per_mol": 40.3}, "rates": [{"celsius": 25, "barrier_by_ωB97M-V_kJ_per_mol": 45.8, "log10_of_the_rate_per_second_with_1_mol_per_L_of_etchant": {"ωB97M-V": 4.8, "PBE0-D3(BJ)": 4.6, "r²SCAN-D4": 6.1, "LC-ωPBE-D3(BJ)": 4.0, "ωB97M-V in C-PCM": 3.1}, "log10_of_the_dilute_rate_constant_from_the_separate_reactants_by_ωB97M-V_L_per_mol_s": 4.8}, {"celsius": 80, "barrier_by_ωB97M-V_kJ_per_mol": 58.5, "log10_of_the_rate_per_second_with_1_mol_per_L_of_etchant": {"ωB97M-V": 4.2, "PBE0-D3(BJ)": 4.1, "r²SCAN-D4": 5.4, "LC-ωPBE-D3(BJ)": 3.6, "ωB97M-V in C-PCM": 2.8}}], "net_reaction": {"about": "That bond's reaction with the neutral reagent, between separate molecules in the continuum with no explicit water, each at 1 mol/L but for water, which is pure. Against eight measured equilibria, ωB97M-V's net reactions are 28 kJ/mol (109%) too favourable for the four in which HF replaces a borate's OH, and 6 (47%) off on average for the rest. Against the NBS tables (Wagman et al., J. Phys. Chem. Ref. Data 11, Suppl. 2, 1982), ωB97M-V in SMD hydrates a lone HF 14 kJ/mol (43%) too weakly, and a water 4 kJ/mol (16%) too strongly, which by itself makes the side with HF too high.", "smiles": "F + O[Si]1(O)O[Si](O)(O)O[Si](O)(O)O1 >> O[Si](O)(O)O[Si](O)(O)O[Si](O)(O)F", "free_energy_at_25_C_kJ_per_mol": {"ωB97M-V": -16.0, "PBE0-D3(BJ)": -17.2, "r²SCAN-D4": -23.5, "LC-ωPBE-D3(BJ)": -12.3, "CCSD(T)": -16.3, "ωB97M-V in C-PCM": -15.2}, "energy_without_thermal_terms_by_ωB97M-V_kJ_per_mol": -52.6}, "other_saddles_or_held_points": {"about": "These are the structures' own B3LYP-D4 energies, with no thermal terms, above the reactants' complex. None is on the paths above.", "list": [{"between": ["intermediate 1", "an adduct"], "is_a_saddle": true, "energy_kJ_per_mol": 24.5, "changing_bonds_ang": ["O–H 1.15", "O–H 1.26"]}, {"between": ["the products' complex", "an adduct"], "is_a_saddle": true, "energy_kJ_per_mol": 26.2, "changing_bonds_ang": ["O–Si 2.13"]}, {"between": ["the products' complex", "an adduct"], "is_a_saddle": true, "energy_kJ_per_mol": 53.4, "changing_bonds_ang": ["O–H 1.88", "O–H 1.35", "O–H 1.10"]}, {"between": ["the reactants' complex", "an adduct"], "is_a_saddle": true, "energy_kJ_per_mol": 69.9, "changing_bonds_ang": ["Si–F 2.16", "F–H 1.14", "O–H 1.21"]}]}, "starts_in_the_search": 11458, "series": ["Rings of O and Si(OH)₂, in which what changes is the ring's size", "Si(OH)₂–O in the ring Si(OH)₂O(Si(OH)₂O)₂ with each etchant"], "structures_ang": {"the separate cluster": ["O -1.365 0.629 2.575", "Si -0.656 -0.377 1.513", "O -0.654 -1.864 2.163", "O 0.905 0.008 1.212", "Si 1.761 0.361 -0.142", "O 2.488 1.808 -0.048", "O 3.003 -0.659 -0.368", "O 0.673 0.294 -1.368", "Si -0.931 -0.030 -1.479", "O -1.759 1.186 -2.164", "O -1.233 -1.283 -2.465", "O -1.417 -0.318 0.061", "H -1.578 1.537 2.313", "H -1.453 -2.209 2.589", "H 1.957 2.606 0.093", "H 2.837 -1.610 -0.444", "H -1.753 2.063 -1.753", "H -0.822 -2.143 -2.287"], "the reactants' complex": ["O -3.154 1.252 2.700", "Si -2.189 0.750 1.496", "O -3.176 0.497 0.236", "O -1.354 -0.599 1.916", "Si 0.209 -1.073 1.771", "O 0.729 -1.404 3.277", "O 0.386 -2.387 0.846", "O 0.999 0.214 1.117", "Si 0.521 1.705 0.634", "O 0.523 1.847 -0.986", "O 1.483 2.861 1.247", "O -1.036 1.860 1.113", "F 2.685 1.049 -2.262", "O -0.066 -1.972 -1.766", "O -1.571 0.288 -1.969", "O 2.516 -1.323 -2.062", "H -2.794 1.349 3.594", "H -2.724 0.403 -0.640", "H 1.564 -1.879 3.402", "H 0.197 -2.301 -0.126", "H 1.344 1.620 -1.490", "H 1.681 2.870 2.196", "H 2.622 0.006 -2.168", "H 1.555 -1.580 -1.980", "H -0.670 -1.196 -1.902", "H -1.945 0.507 -2.836", "H -0.860 0.949 -1.804", "H -0.415 -2.692 -2.314", "H 2.940 -1.621 -1.240"], "saddle 1": ["O -2.916 1.589 2.727", "Si -2.073 0.950 1.487", "O -3.160 0.867 0.278", "O -1.515 -0.554 1.869", "Si -0.049 -1.240 1.624", "O 0.496 -1.657 3.104", "O -0.121 -2.573 0.697", "O 0.881 -0.116 0.895", "Si 0.749 1.468 0.448", "O 0.336 1.784 -1.133", "O 1.625 2.572 1.291", "O -0.764 1.825 1.096", "F 2.621 1.050 -0.463", "O 0.093 -1.829 -1.913", "O -1.703 0.209 -1.980", "O 2.528 -0.979 -1.718", "H -2.475 1.701 3.582", "H -2.789 0.607 -0.599", "H 1.267 -2.240 3.173", "H -0.081 -2.424 -0.280", "H 1.073 1.730 -1.760", "H 2.568 2.583 1.073", "H 2.580 -0.065 -1.122", "H 1.558 -1.295 -1.809", "H -0.605 -1.129 -2.028", "H -1.006 0.894 -1.821", "H -2.101 0.424 -2.838", "H -0.037 -2.471 -2.628", "H 3.018 -1.679 -1.253"], "intermediate 1": ["O 0.883 -2.704 0.498", "Si -0.298 -1.768 1.162", "O -1.072 -2.695 2.256", "O 0.488 -0.513 1.844", "Si 0.744 0.988 1.180", "O 0.345 2.167 2.227", "O 2.349 1.166 0.920", "O -0.131 1.020 -0.170", "Si -1.441 0.171 -0.920", "O -2.506 1.394 -0.468", "O -0.547 0.193 -2.379", "O -1.319 -1.198 0.044", "F -2.720 -0.587 -1.805", "O 2.873 -1.147 -0.615", "O 1.910 0.194 -2.573", "O -2.208 2.878 1.793", "H 0.639 -3.518 0.032", "H -1.891 -2.365 2.656", "H -0.600 2.476 2.165", "H 2.759 0.423 0.429", "H -3.415 1.252 -0.771", "H -0.983 -0.235 -3.131", "H -2.834 2.539 2.450", "H 3.716 -1.598 -0.782", "H 2.242 1.103 -2.465", "H 2.307 -0.370 -1.810", "H 0.838 0.215 -2.476", "H 2.251 -1.829 -0.265", "H -2.379 2.348 0.973"], "saddle 2": ["O 3.799 0.212 1.579", "Si 2.232 0.241 1.145", "O 1.511 1.171 2.265", "O 1.601 -1.281 1.125", "Si 0.450 -1.891 0.133", "O 1.044 -3.145 -0.723", "O -0.820 -2.511 0.926", "O -0.050 -0.622 -0.794", "Si 0.855 0.834 -1.547", "O 1.051 -0.115 -2.901", "O -0.541 1.702 -1.205", "O 2.017 0.812 -0.362", "F 1.570 2.184 -2.310", "O -2.438 -0.628 -1.208", "O -1.084 1.619 1.498", "O -2.696 -0.565 1.391", "H 4.418 -0.328 1.066", "H 0.559 1.387 2.092", "H 1.909 -3.054 -1.150", "H -1.524 -1.891 1.235", "H 1.500 0.344 -3.626", "H -0.515 2.613 -1.534", "H -1.277 -0.609 -1.067", "H -2.779 -0.564 -0.263", "H -2.701 0.193 -1.659", "H -0.973 1.738 0.521", "H -1.453 2.453 1.825", "H -3.474 -0.572 1.969", "H -2.194 0.271 1.579"], "the products' complex": ["O 2.433 1.585 -0.150", "Si 2.243 0.101 -0.769", "O 3.661 -0.241 -1.489", "O 1.008 0.035 -1.826", "Si -0.586 0.191 -2.148", "O -1.080 1.710 -1.841", "O -0.865 -0.181 -3.712", "O -1.407 -0.913 -1.266", "Si 1.024 -2.156 1.045", "O -0.035 -2.808 0.018", "O 0.361 -1.517 2.396", "O 1.932 -0.992 0.409", "F 1.979 -3.366 1.488", "O 0.023 2.616 0.459", "O -1.041 0.900 2.263", "O -3.019 -0.012 0.589", "H 1.606 2.062 0.127", "H 3.824 -1.136 -1.821", "H -0.738 2.140 -1.015", "H -0.377 0.297 -4.399", "H -0.605 -2.179 -0.504", "H -0.198 -2.075 2.962", "H -2.066 -0.585 -0.576", "H -0.362 2.062 1.189", "H -0.072 3.540 0.734", "H -0.484 0.099 2.389", "H -1.250 1.220 3.154", "H -3.523 -0.718 1.021", "H -2.388 0.319 1.274"]}, "run_times": ["search by a learned potential (OrbMol-v2) plus a model of solvation (29 atoms): 639 s on 32 vCPUs (Intel Xeon).", "convergence of saddles, with the descents to their ends, by B3LYP-D4 in C-PCM water, in PySCF, 8 runs (29 atoms): 821 to 2,196 s each on 16 vCPUs (AMD EPYC, Intel Xeon).", "relaxation of the lowest candidates by B3LYP-D4 in C-PCM water, in PySCF, 4 runs (29 atoms): 493 to 757 s each on 16 vCPUs (AMD EPYC).", "vibrations by B3LYP-D4 in C-PCM water, in PySCF, 5 runs (29 atoms): 835 to 1,114 s each on 32 vCPUs (AMD EPYC, Intel Xeon).", "def2-TZVPD single points in PySCF, in four functionals in SMD water, and in ωB97M-V also in C-PCM and a vacuum, 8 runs (29 atoms): 799 to 1,391 s each on 8 vCPUs (AMD EPYC, Intel Xeon).", "search by a learned potential (OrbMol-v2) plus a model of solvation, 3 runs (11 to 20 atoms): 208 to 316 s each on 16 vCPUs (AMD EPYC).", "relaxation of the lowest candidates by B3LYP-D4 in C-PCM water, in PySCF, 2 runs (18 to 20 atoms): 307 to 532 s each on 8 vCPUs (AMD EPYC).", "vibrations by B3LYP-D4 in C-PCM water, in PySCF, 2 runs (18 to 20 atoms): 347 to 514 s each on 16 vCPUs (AMD EPYC).", "relaxation of the lowest candidates by B3LYP-D4 in C-PCM water, in PySCF, 2 runs (2 to 11 atoms): 12 to 117 s each on 4 vCPUs (AMD EPYC).", "vibrations by B3LYP-D4 in C-PCM water, in PySCF, 2 runs (2 to 11 atoms): 7 to 113 s each on 4 vCPUs (AMD EPYC).", "search by a learned potential (OrbMol-v2) plus a model of solvation (2 atoms): 11 s on 4 vCPUs (AMD EPYC).", "def2-TZVPD single points in PySCF, in four functionals in SMD water, and in ωB97M-V also in C-PCM and a vacuum, 4 runs (2 to 20 atoms): 11 to 915 s each on 4 vCPUs (AMD EPYC, Intel Xeon)."]}